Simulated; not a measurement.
{"formula": "UHIBr", "space_group": "R3m", "property": "magnetic ground state among collinear orders", "method": {"name": "r²SCAN+rVV10", "program": "dft", "known_error": "On compounds of Ce, Yb and the actinides in our tests, it told rightly whether a magnet has a net moment or is an antiferromagnet in 29 of 41, and gave moments to 30 of 43 that have no magnetic order. Its competing phases and elements may have used any of our builds. Put on one zero, their energies agreed within 0.13 meV per atom in nine of ten, but about one magnetic run in fifty ended in another state."}, "notes": ["The moments are spins alone, and a site's is that within a sphere whose radius is about 0.4 of its atom's shortest bond.", "The values with spin–orbit coupling rest on a further run, with no atom moved and the spins started along c. All the others leave it out. A small change in an actinide's spin doesn't show that the coupling matters little.", "A partly filled 5f shell has several states in r²SCAN, and a calculation can end in one that is up to 0.1 eV per atom above the lowest, with another gap and another ranking of the magnetic orders.", "The moments on uranium are the spins alone, without the orbital moment, which opposes the spin and is usually as large or larger. The real moments on uranium, and their order, may be quite different, or they may vanish.", "r²SCAN puts the filled 5f levels of uranium too high and the empty ones too low, so the real gap may be much wider than r²SCAN's, as it was by 1.5 to 2 eV in our tests of three dioxides.", "With spin–orbit coupling a gap in r²SCAN+rVV10 is usually too narrow, so it needn't be nearer the real one than the gap without."], "caution": "Some of these results are doubtful; see the notes after them.", "values": {"magnetic_order": "antiferromagnetic", "kind_of_order_is_decided_in_this_method": true, "net_moment_μB_per_formula_unit": 0.0, "site_moments_μB": {"U": [2.33, -2.33]}, "with_spin_orbit": {"sizes_of_spin_moments_μB": {"U": 2.21}}, "without_it_on_the_same_k_points": {"sizes_of_spin_moments_μB": {"U": 2.33}}, "list_of_orders": [{"order": "the ground state's order (spins opposed in 2/3 of the U–U pairs at 4.04 Å, 1/3 at 7.00 Å and 1/3 at 7.77 Å)", "energy_meV_per_magnetic_atom": -16.3}, {"order": "spins opposed in 2/3 of the U–U pairs at 4.04 Å, 2/3 at 7.00 Å and 2/3 at 7.77 Å", "energy_meV_per_magnetic_atom": -15.0}, {"order": "spins opposed in 2/3 of the U–U pairs at 4.04 Å, 2/3 at 7.00 Å and 1/3 at 7.77 Å", "energy_meV_per_magnetic_atom": -14.9}, {"order": "parallel spins", "energy_meV_per_magnetic_atom": 0}]}, "structure": {"cell": {"a": 4.034, "c": 22.236}, "sites": [["U", "3a", 0, 0, 0], ["H", "3a", 0, 0, 0.3317], ["I", "3a", 0, 0, 0.5678], ["Br", "3a", 0, 0, 0.7537]], "relaxed_in": "r²SCAN+rVV10", "starting_structure": "a calculated one from the Alexandria database"}, "ground_state": {"method": "r²SCAN+rVV10", "program": "dft", "energy_above_hull_meV_per_atom": 1}, "notes_on_the_results": {"notes": ["By their coarse meshes of k-points, the list's energies can be several meV off.", "Spins are opposed in 2/3 of the U–U pairs at 4.03 Å. The spins form (110) layers 2.0 Å apart, two up and two down.", "This is the lowest state found from six collinear starts. The list's distances and energies, per U, are from rougher runs with fewer k-points, on the structure relaxed from parallel spins. With the two compared states relaxed and with the full k-points, this state lies 17.2 meV per U below parallel spins. The list leaves out further states, from +0.2 up."]}}